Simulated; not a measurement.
{"formula": "PrGdCl3", "space_group": "C2/m", "property": "refractive index and optical absorption", "method": {"name": "r²SCAN+rVV10 by independent particles, moved to HSE06's gap, without excitons, local fields, phonons or spin–orbit coupling", "program": "our DFT code", "known_error": "We have no test on magnets or with 4f electrons held in the core, and in our tests on 54 other crystals with direct gaps over 1.2 eV, it missed the refractive index measured below the gap by 3% on average."}, "notes": ["Spin–orbit coupling, which is left out, may lower the onsets.", "The onsets share the error of HSE06's gap. In our tests on six semiconductors with 4f electrons in the core, HSE06's gap was narrower than the measured one, mostly an edge of absorption, by 0.35 eV on average and by up to 0.6.", "Coordinates of k are in the reciprocal axes of the conventional cell.", "The remaining notes are on the crystal's structure and ground state.", "Pr is calculated as trivalent, with its 4f electrons held in the core, so their moment and levels are left out. Its PAW file is pslibrary's, regenerated with an added f projector that was set by agreement with VASP.", "r²SCAN+rVV10 can choose the wrong magnetic order, or give one to a crystal that really has none."], "caution": "The crystal's structure or ground state is in some doubt; see the notes after the results.", "values": {"refractive_index_at_long_wavelengths": 2.74, "electronic_permittivity": 7.5, "refractive_index_at_589_nm": 3.17, "refractive_index_at_589_nm_by_polarisation": {"at 6° from c": 2.47, "nearly perpendicular to the bc plane": 2.35, "along b": 4.32}, "birefringence_at_long_wavelengths": 0.378, "birefringence_at_589_nm": 1.973, "abbe_number": null, "onset_of_direct_absorption_at_1_per_μm_eV": 1.26, "onset_above_band_gap_eV": 0.02, "onset_of_direct_absorption_at_10_per_μm_eV": 1.42, "direct_absorption_at_589_nm_per_μm": 25, "efficiency_of_an_ideal_solar_cell_0.5_μm_thick_by_direct_absorption_percent": 32.2}, "structure": {"cell": {"a": 15.37, "b": 3.95, "c": 10.354, "beta": 117.67}, "sites": [["Pr", "4i", 0.1367, 0, 0.2923], ["Gd", "4i", 0.4059, 0, 0.0532], ["Cl", "4i", 0.0557, 0, 0.7389], ["Cl", "4i", 0.2306, 0, 0.1137], ["Cl", "4i", 0.3452, 0, 0.487]], "relaxed_in": "r²SCAN+rVV10", "starting_structure": "a calculated one from the Open Quantum Materials Database"}, "ground_state": {"method": "r²SCAN+rVV10", "program": "our DFT code", "energy_above_hull_meV_per_atom": 0, "magnetic_order_without_the_4f_moments_of_Pr": "antiferromagnetic"}, "notes_on_the_results": {"notes": ["Every transition is moved up by 0.33 eV, which makes the least direct gap 1.26 eV, as in HSE06. The band gap in HSE06 is 1.24 eV, and without phonons nothing is absorbed between the two.", "The transition across r²SCAN+rVV10's least direct gap, at the zone-boundary point k = (1, 0, −0.5), is weak: its Kane energy 2|p|²/m is 0.29 eV, as a mean over polarisations. No transition at that point up to 3.0 eV higher has a mean Kane energy of 1 eV.", "Up to 8 eV, the mean ε₂, smoothed by 0.1 eV, has peaks of 8.1 at 2.2 eV and 2.7 at 4.9 eV.", "Light of 589 nm lies above the direct gap, so the index there is the real part of a complex one, which we haven't tested and which can change fast with the wavelength. The mean index doesn't rise from 656 nm to 486, where it is 3.01 and 2.11, so it has no Abbe number.", "Sunlight (AM1.5G) offers 37.9 mA/cm² above the band gap of 1.24 eV, of which a film 500 nm thick on a mirror, with no reflection at its front, absorbs 36.8. With only the radiative loss of a perfect absorber with that gap, a film's efficiency would be 32.2%.", "In a magnet one shift for all transitions is crude, and those within an ion's own shell, which colour many such crystals, are missing. The 4f electrons of Pr are held in the core, so every transition from or to them is missing, and the real crystal can absorb light below these onsets. r²SCAN+rVV10 misplaces the f levels of Gd, so the transitions from or to them are unreliable.", "The remaining notes are on the crystal's structure and ground state.", "At its size, the gap in r²SCAN+rVV10 is typically 20 to 40% too narrow, by our tests, and can be under half the real one."]}, "run_times": {"this_property": ["Our DFT code, HSE06 single point with band energies (10 atoms, 36 k-points, bands at 7 k-points, spin-polarised): 6.4 min on 16 vCPUs (Intel Xeon).", "Our DFT code, PBEsol+U single point (10 atoms, 16 k-points, spin-polarised): 23 s on 4 vCPUs (Intel Xeon).", "Our DFT code, HSE06 single point (10 atoms, 36 k-points, spin-polarised): 4.5 min on 16 vCPUs (Intel Xeon).", "Our DFT code, r²SCAN+rVV10 single point with independent-particle optics (10 atoms, 144 k-points, 134 bands, k·p interpolation between the k-points, spin-polarised): 1.9 min on 16 vCPUs (Intel Xeon).", "Our DFT code, r²SCAN+rVV10 single point with independent-particle optics (10 atoms, 144 k-points, 1 k-point for the optics, 50 empty bands, spin-polarised): 2.3 min on 16 vCPUs (Intel Xeon).", "Together these used 4.0 vCPU-hours."]}}